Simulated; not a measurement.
{"formula": "FrHg3F7", "space_group": "C2/m", "property": "spin–orbit splittings at the band edges", "method": {"name": "r²SCAN with spin–orbit coupling", "program": "dft", "known_error": "In our tests on 11 semiconductors with no atom heavier than tellurium, r²SCAN's split-off energies were typically 5% under the measured ones (in Carrier and Wei, arXiv:cond-mat/0403409), while its gaps are usually too narrow, and its spin splittings have had only one test against measurement (Sakano et al., arXiv:1205.3005)."}, "notes": ["The bands, and so the gap, were made self-consistent with spin–orbit coupling, with no atom moved.", "The crystal has an inversion, which with time reversal keeps every level twofold, so no band's spins are split.", "Coordinates of k are in the reciprocal axes of the conventional cell.", "The remaining notes are on the crystal's structure and ground state.", "Nearly all the compounds of Fr from which the hull is built are copies of like elements' compounds, so a missing competing phase is likelier than usual.", "The gap of a halide in r²SCAN is typically 25 to 35% too narrow, by our tests.", "With spin–orbit coupling a gap in r²SCAN is usually too narrow, so it needn't be nearer the real one than the gap without."], "values": {"r²SCAN_gap_without_the_coupling_eV": 1.7, "r²SCAN_gap_with_the_coupling_eV": 1.58, "valence_top_at": "near k = (0.01, 0.47, 0)", "conduction_bottom_at": "Γ", "valence_spin_splitting_meV": 0, "valence_spin_splitting_coefficient_α_eV_Å": 0, "conduction_spin_splitting_meV": 0, "conduction_spin_splitting_coefficient_α_eV_Å": 0}, "structure": {"cell": {"a": 7.452, "b": 8.507, "c": 6.143, "beta": 106.3}, "sites": [["Fr", "2a", 0, 0, 0], ["Hg", "2b", 0, 0.5, 0], ["Hg", "4h", 0, 0.265, 0.5], ["F", "2c", 0, 0, 0.5], ["F", "4i", 0.3856, 0, 0.2865], ["F", "8j", 0.1791, 0.2995, 0.2521]], "relaxed_in": "r²SCAN", "starting_structure": "a guess, made by putting other elements into another crystal's structure, with its cell estimated from like compounds, by learned potentials and a fit to DFT's volumes"}, "ground_state": {"method": "r²SCAN", "program": "dft", "energy_above_hull_meV_per_atom": 61, "magnetic_order": "none"}, "notes_on_the_results": {"notes": ["Without the coupling, neither edge is a threefold level that lies clear of the other bands, so no split-off energy is given."]}, "run_times": {"this_property": ["r²SCAN+SOC single point with band energies (11 atoms, 48 k-points, with a search for the band edges over many further k-points): 4.3 min on 16 vCPUs (Intel Xeon)."]}}